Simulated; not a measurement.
{"formula": "MnNi2Zn", "space_group": "Fm-3m", "property": "magnetic ground state among collinear orders", "method": {"name": "r²SCAN", "program": "dft", "known_error": "On metals of V to Ni other than oxides and halides in our tests, it told rightly whether a magnet has a net moment or is an antiferromagnet in 82 of 96, made strong magnets' net moments 14% too large on average, and gave moments to 13 of 22 that have no magnetic order. Its competing phases and elements may have used any of our builds. Put on one zero, their energies agreed within 0.13 meV per atom in nine of ten, but about one magnetic run in fifty ended in another state."}, "notes": ["The moments are spins alone, and a site's is that within a sphere whose radius is about 0.4 of its atom's shortest bond.", "The polarisation is averaged over about 0.1 eV.", "Moments that are too large can reverse the polarisation's sign, as they do in iron.", "In our tests r²SCAN made most magnetic metals' net moments too large, a few by over half. A weak moment can be several times too large, and even a large one may not be real."], "caution": "Some of these results are doubtful; see the notes after them.", "structure": {"cell": {"a": 5.751}, "sites": [["Mn", "4a", 0, 0, 0], ["Ni", "8c", 0.25, 0.25, 0.25], ["Zn", "4b", 0.5, 0.5, 0.5]], "relaxed_in": "r²SCAN", "starting_structure": "a calculated one from the Open Quantum Materials Database"}, "values": {"magnetic_order": "ferromagnetic", "kind_of_order_is_decided_in_this_method": true, "net_moment_μB_per_formula_unit": 4.99, "magnetisation_T": 1.22, "site_moments_μB": {"Mn": 3.63, "Ni": 0.74, "Zn": -0.05}, "spin_polarisation_at_fermi_level_percent": 26, "list_of_orders": [{"order": "parallel spins", "energy_meV_per_magnetic_atom": 0}, {"order": "spins opposed in 1/4 of the Mn–Mn pairs at 4.07 Å and half at 5.75 Å", "energy_meV_per_magnetic_atom": 50}, {"order": "spins opposed in half of the Mn–Mn pairs at 4.07 Å and all at 5.75 Å", "energy_meV_per_magnetic_atom": 80}, {"order": "spins opposed in 2/3 of the Mn–Mn pairs at 4.07 Å and none at 5.75 Å", "energy_meV_per_magnetic_atom": 85}]}, "ground_state": {"method": "r²SCAN", "program": "dft", "energy_above_hull_meV_per_atom": 0}, "notes_on_the_results": {"notes": ["By their coarse meshes of k-points, the list's energies can be several meV off.", "The crystal's relaxation moved far from the starting structure.", "The crystal's relaxation began in space group I4/mmm with 4 atoms in the primitive cell, and ended within 0.03 Å of the higher symmetry of space group Fm-3m.", "This is the lowest state found from ten collinear starts. The list's distances and energies, per Mn or Ni atom, are from rougher runs with fewer k-points, on the structure relaxed from parallel spins. One opposed order ends in a cell of another shape, which differs from this one by a strain of up to 15%, and lies 36 meV per Mn or Ni atom above this state. That isn't a coupling of the spins. An order that turns over less often, as with two layers up and two down, or unevenly, as with one spin in four, lies closer to parallel spins, at +50 meV per Mn or Ni atom with the full k-points, but isn't counted as the best other state. The list leaves out further states, from +98 up."]}}